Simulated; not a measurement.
{"formula": "Ti6GaGe", "space_group": "P-6m2", "property": "optical response and colour of a metal", "method": {"name": "r²SCAN", "program": "dft", "known_error": "In our tests on 21 metals, its reflectance near 633 nm missed the measured one by 4 percentage points in the median, but by 19 to 28 in copper, TiN and AuAl₂, and in an earlier test by 38 in VN."}, "notes": ["The spectrum is that of independent particles, without local fields or spin–orbit coupling. The free electrons' damping isn't calculated, but taken as 0.1 eV. The transitions between bands are smeared by 0.1 eV, and their lifetimes, which would smooth peaks and dips, are left out.", "A reflectance is a flat surface's at normal incidence, and the colour is that of its mirror reflection in daylight. They and ε are means over polarisations. The film is free-standing and has that mean ε, and the sunlight is AM1.5G. The sphere is far smaller than the wavelength, and a value for a range is a mean over photon energy. The dip is the lowest clear local minimum from 390 to 750 nm, and its place is only rough.", "The lowest plasmon is taken as the first energy at which ε₁ rises through zero with an ε₂ under 2, or under 5 if that zero is sharp. The strongest peak of energy loss can lie far higher. Over 8 eV ε₁ often grazes zero, so the plasmon can be many eV wide, and another zero could have counted. Its energy hasn't been tested against measurement."], "values": {"unscreened_plasma_energy_of_free_electrons_eV": 2.43, "least_unscreened_plasma_energy_over_polarisations_eV": 2.17, "polarisation_of_plasmon_and_onset": "along c", "lowest_plasmon_eV": 16.6, "interband_onset_eV": null, "reflectance_percent": {"450 nm": 52, "550 nm": 57, "633 nm": 54, "650 nm": 53}, "permittivity_at_633_nm": {"ε1": 3.6, "ε2": 23}, "dip_in_reflectance": {"wavelength_nm": 660, "reflectance_percent": 53}, "interband_ε2": {"0.5 eV": 85, "0.75 eV": 61, "1 eV": 46, "1.25 eV": 34, "1.5 eV": 23, "2 eV": 24, "3 eV": 13, "5 eV": 8.2}, "colour_CIELAB": {"L*": 79, "a*": -1, "b*": 4, "C*": 4}, "sunlight_absorbed_by_an_opaque_piece_percent": 42, "daylight_through_a_10_nm_film_percent": 21, "width_of_hyperbolic_range_eV": 0.0, "absorption_of_a_small_sphere_in_water_um2_per_um3": {"400 to 700 nm": 15, "700 to 1350 nm": 5.0}, "mean_interband_ε2_from_800_to_2500_nm": 47}, "structure": {"cell": {"a": 5.676, "c": 4.597}, "sites": [["Ti", "3j", 0.4957, 0.5043, 0], ["Ti", "3k", 0.8368, 0.1632, 0.5], ["Ga", "1a", 0, 0, 0], ["Ge", "1d", "1/3", "2/3", 0.5]], "relaxed_in": "r²SCAN", "starting_structure": "a calculated one from the Alexandria database"}, "ground_state": {"method": "r²SCAN", "program": "dft", "energy_above_hull_meV_per_atom": 28, "magnetic_order": "none"}, "notes_on_the_results": {"notes": ["The free electrons' plasma energy is 2.43 eV (2.2 across c and 2.9 along c). The plasmon is given for light polarised along c, where the crystal conducts best. That polarisation's ε₁ first rises through zero at 1.47 eV, but with an ε₂ of 22 that is too damped to count as a plasmon. The lowest zero that is sharp, or has little loss, is the plasmon at 16.60 eV.", "Up to 8 eV, the mean ε₂ of the transitions between bands has a local peak of 10 at 6.0 eV. For light polarised along c, the ε₂ of the transitions between bands is already over 1 at 0.3 eV, the lowest energy that is looked at, so no onset is given. A clear window, in which it stays under 1 just above the plasmon, is looked for only where the plasmon lies under 5 eV.", "At 633 nm, depending on the polarisation, it reflects 53% across c and 56% along c, a contrast of 4 points by the unrounded values.", "The absorption of a small sphere of it in water has no strong, clear peak between 0.5 and 5 eV, but rises to 58 μm² per μm³ by 5 eV. The sphere's plasmon needs ε₁ near −3.5 and a small ε₂.", "From 5.30 eV to 5.91 eV, ε₁ is negative for one polarisation and positive for another, and that is the widest of several such stretches. But to count as hyperbolic it has to be larger in size than ε₂ in both, and no such range is 0.05 eV wide. Within that stretch it comes nearest at 5.59 eV, where ε is 0.80 + 8.1i across c and −0.76 + 7.8i along c."]}, "run_times": {"this_property": ["r²SCAN single point with independent-particle optics (8 atoms, 640 k-points, 119 bands, k·p interpolation between the k-points): 68 s on 4 vCPUs (AMD EPYC)."]}}